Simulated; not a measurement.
{"material": "amorphous Ge₃₄Sb₁₉Te₄₇", "nominal_atomic_percent": {"Ge": 34.0, "Sb": 19.0, "Te": 47.0}, "how_its_cells_were_made": "A learned potential (a NEP) cooled 6 melts of about 100 atoms (starting temperature 1200 K) at 0.7 K/ps, under 0.3 GPa, and another, PET-MAD, annealed them. VASP, in r²SCAN+rVV10 without spin, then relaxed each glass's atoms and volume at 0 K. The melts were cooled under a load, which was chosen to bring six trial glasses near their measured densities. So fast a quench leaves more disorder than a real glass has, and the composition may really crystallise or unmix.", "cell": "Number 4 of 6. One cell's values scatter about the glass's.", "atoms_in_the_cell": {"Ge": 35, "Sb": 20, "Te": 48}, "structure": {"method": "A learned potential's quench, last relaxed in r²SCAN+rVV10 by our DFT code.", "cubic_cell_side_angstrom": 14.843, "positions_angstrom": {"Ge": [[12.4, 13.12, 11.91], [7.2, 5.72, 12.81], [6.91, 0.47, 12.65], [9.67, 8.01, 10.21], [13.26, 2.8, 8.12], [3.24, 12.16, 1.03], [13.95, 10.4, 7.61], [9.06, 13.48, 9.67], [11.83, 3.65, 12.64], [14.19, 13.81, 5.96], [0.11, 4.63, 8.41], [11.51, 1.56, 4.5], [13.52, 1.44, 5.99], [6.47, 10.86, 3.63], [5.75, 7.88, 9.78], [10.21, 11.35, 9.03], [0.54, 2.74, 4.95], [9.34, 0.29, 3.93], [9.2, 9.79, 0.81], [8.47, 4.43, 3.65], [5.6, 13.41, 6.71], [2.54, 8.01, 7.95], [10.88, 1.99, 10.85], [3.18, 9.54, 0.4], [2.52, 5.11, 2.71], [1.15, 5.16, 10.87], [10.11, 0.39, 1.41], [13.92, 9.46, 13.87], [13.46, 7.02, 13.47], [12.86, 14.1, 9.7], [14.3, 12.77, 8.21], [0.58, 5.45, 13.37], [6.92, 13.49, 0.98], [8.81, 13.81, 12.11], [12.63, 3.64, 1.51]], "Sb": [[9.71, 6.02, 1.08], [11.55, 10.24, 6.45], [13.67, 10.55, 2.9], [6.23, 6.93, 3.45], [0.33, 10.92, 11.9], [3.03, 9.29, 3.55], [3.57, 6.7, 4.59], [3.92, 4.91, 11.11], [13.45, 8.25, 9.17], [3.92, 2.8, 2.49], [1.71, 12.82, 4.96], [2.28, 0.84, 8.19], [6.55, 14.23, 9.18], [12.34, 8.32, 4.33], [8.8, 2.65, 6.94], [4.63, 14.07, 11.85], [3.04, 5.8, 0.15], [8.87, 10.9, 4.93], [7.79, 8.76, 6.78], [6.55, 2.25, 8.81]], "Te": [[4.85, 10.13, 5.53], [14.0, 1.54, 10.32], [3.19, 2.94, 14.58], [8.03, 5.87, 10.17], [7.81, 10.06, 9.33], [12.5, 6.6, 1.07], [11.29, 10.73, 11.55], [1.17, 7.78, 10.4], [3.36, 1.65, 10.71], [9.21, 12.57, 1.85], [6.94, 1.16, 0.34], [2.9, 10.35, 12.68], [14.07, 6.62, 6.94], [9.03, 7.62, 13.68], [5.17, 13.12, 2.92], [11.16, 4.15, 4.21], [4.6, 1.11, 6.49], [4.33, 5.85, 8.48], [7.36, 1.98, 4.12], [10.83, 14.81, 8.23], [7.95, 2.59, 11.45], [8.29, 13.66, 6.03], [10.16, 3.43, 14.75], [12.09, 10.84, 0.35], [5.95, 11.97, 13.92], [0.8, 10.04, 5.46], [14.15, 3.18, 13.9], [1.77, 1.09, 3.38], [12.2, 12.69, 4.67], [11.99, 6.04, 11.54], [4.97, 7.37, 12.36], [5.91, 5.29, 1.22], [10.91, 3.94, 8.72], [12.67, 0.73, 2.21], [6.38, 9.19, 1.57], [10.32, 7.62, 7.54], [9.69, 8.4, 3.31], [4.1, 9.9, 8.99], [10.92, 14.79, 13.32], [0.66, 8.77, 1.07], [2.03, 12.83, 8.73], [8.52, 11.28, 12.84], [14.7, 13.41, 13.12], [14.83, 4.79, 3.39], [2.05, 3.87, 6.8], [0.92, 12.81, 2.21], [7.6, 5.12, 6.16], [3.04, 14.34, 14.36]]}}, "density": {"method": "The volume that VASP's r²SCAN+rVV10 gave after the learned potential's quench.", "known_error": "It was about 4% under the measured density in 32 chalcogenide glasses and films.", "g_per_cm3": 5.64}, "thermal_conductivity": {"method": "Calculated by the harmonic theory of Allen and Feldman, in r²SCAN+rVV10 without spin, by our plane-wave PAW DFT code. That relaxed the cell's atoms again at its volume, to 0.003 eV/Å, and found its force constants by perturbation theory, at 300 eV and Γ. They were interpolated to 4×4×4 wavevectors. The long-ranged forces of the Born charges are left out in this cell, where the filled and empty levels at that k-point, which may be a defect's, lie within 0.5 eV, and the levels there are smeared by 0.05 eV. A mode's diffusivity sums its couplings to the others by the heat flux, and we gave that sum's delta function a Gaussian's standard deviation of 0.3 meV, which is four spacings of the lower half of the modes. The modes have Bose–Einstein statistics, and the structure is frozen at every temperature. Anharmonicity, the long free paths of sound waves, any electrons' heat and a film's interfaces are left out.", "known_error": "It usually reads low, and it failed its check on changes. For about 35 chalcogenide glasses and films at room temperature, it gave a median of about 0.75 of the measured value, and 0.6 to 1.15 for eight in ten. Most bulk selenides read about 0.7, as did Ge₂Sb₂Te₅, the best-measured film, while one laboratory's films and two Te-rich glasses mostly read high. It followed the changes among bulk Ge–Ga–Se glasses, but among like tellurides it did worse than assuming none. Other temperatures are unchecked, and many such glasses soften or crystallise below 600 K.", "at_300_k_w_per_m_k": 0.158, "along_x_y_and_z_at_300_k_w_per_m_k": [0.167, 0.149, 0.157], "by_temperature_w_per_m_k": {"100 K": 0.147, "150 K": 0.153, "200 K": 0.156, "250 K": 0.157, "300 K": 0.158, "400 K": 0.158, "500 K": 0.158, "600 K": 0.159}}, "run_times": ["r²SCAN+rVV10 relaxation, perturbation theory and Allen–Feldman sums in our DFT code (103 atoms): 2,639 s on 16 vCPUs (AMD EPYC)."]}